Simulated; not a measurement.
{"formula": "Fe(BF4)F", "space_group": "C2/c", "property": "surface energy and band edges", "of": {"face": "(1 0 0)", "termination": "F, with F at 0.47 Å and FeBF at 1.01 Å beneath it as cut"}, "method": {"name": "r²SCAN+U (U = 2.5 eV on Fe) on a slab, with HSE06 for the band edges that are marked so", "program": "dft", "known_error": "Magnets with a gap are untested, and on ten faces of other crystals ionisation energies were on average 0.8 eV too low in r²SCAN and 0.4 eV off in HSE06, and up to 1.7 and 1.1 too low. No slab in those tests had a U."}, "notes": ["The slab was started in the crystal's magnetic order, and no other was tried at the face.", "The band edges are the crystal's own, and leave out the face's states in the gap.", "The moments are sizes, for each element's outermost atoms, however deep those lie. Each is within a sphere whose radius is about 0.4 of its atom's shortest bond, so a change in that bond at the face changes the value by that alone.", "The cut breaks 6.8 Fe–F (2.19 Å) bonds per nm², for the two new faces together.", "In the slab's middle, the orbitals that have a U started from the crystal's own filling. Near its faces they went on from a thinner slab's, which had started from that too. The free atoms were slightly shaken. The outer ions' other fillings weren't searched, and one may lie lower.", "The slab is bare and stoichiometric. A learned potential (PET-OMat) chose its cut and starting positions, from which r²SCAN+U relaxed it, with its middle held. A reconstruction may have been missed.", "The remaining notes are on the crystal's structure and ground state.", "In our tests on five chlorides and bromides, the gap in r²SCAN with a U was up to 1.5 eV too narrow. We have tested no fluoride, whose gap may be several eV too narrow.", "r²SCAN+U can choose the wrong magnetic order, or give one to a crystal that really has none."], "caution": "Some of these results are doubtful; see the notes after them.", "values": {"surface_energy_J_per_m2": 0.27, "ionisation_energy_eV": 6.82, "electron_affinity_eV": 2.86, "ionisation_energy_hse06_eV": 7.11, "electron_affinity_hse06_eV": 2.39, "gap_at_face_eV": 3.57, "empty_surface_states_below_conduction_bottom_eV": 0.39, "tensile_surface_stress_averaged_over_directions_N_per_m": 0.2, "outer_atoms_move_out_from_slab_middle_A": {"F": 0.06}, "moment_within_spheres_of_topmost_atoms_μB": {"Fe": 3.38}, "their_moment_within_spheres_in_the_crystal_μB": {"Fe": 3.38}}, "structure": {"cell": {"a": 6.954, "b": 8.123, "c": 7.227, "beta": 116.09}, "sites": [["Fe", "4a", 0, 0, 0], ["B", "4e", 0, 0.3404, 0.25], ["F", "4e", 0, 0.9189, 0.25], ["F", "8f", 0.0868, 0.2407, 0.147], ["F", "8f", 0.1614, 0.4396, 0.3931]], "relaxed_in": "r²SCAN+U (U = 2.5 eV on Fe)", "starting_structure": "a calculated one from the Alexandria database", "slab": {"atoms": 84, "thickness_A": 18.7, "surface_cell": {"a": 7.23, "b": 8.12, "gamma": 90.0}}}, "ground_state": {"method": "r²SCAN+U", "program": "dft", "energy_above_hull_meV_per_atom": 5, "magnetic_order": "antiferromagnetic"}, "notes_on_the_results": {"notes": ["In HSE06 the crystal and the slab may have their open shells in different states, so its band edges are less sure.", "The remaining notes are on the crystal's structure and ground state.", "The crystal lies 5 meV per atom above another structure of this formula, one from our own calculations in space group P4/n."]}, "run_times": {"this_property": ["The learned potential PET-OMat, first guess at the structure, which DFT may not use (14 atoms): 8 s on 4 vCPUs (Intel Xeon).", "The learned potential PET-OMat, screening and relaxations of candidate slabs, 3 runs (at most 96 atoms): from 72 s (1 face) to 6.8 min (13 faces) on 16 vCPUs (AMD EPYC), summing to 12 min.", "r²SCAN+U relaxation in a fixed cell (42 atoms, 9 k-points, spin-polarised, cell with vacuum, 11 steps): 2.2 min on 16 vCPUs (Intel Xeon).", "r²SCAN+U relaxation in a fixed cell, 3 runs (spin-polarised): from 4 s (14 atoms, 60 k-points, 5 steps) to 8 s (56 atoms, 6 k-points, cell with vacuum, 8 steps) on one H100 GPU, summing to 16 s.", "r²SCAN+U single point, 3 runs (spin-polarised): from 10 s (14 atoms, 60 k-points) to 5.6 min (56 atoms, 9 k-points, cell with vacuum) on 4 vCPUs, summing to 6.0 min.", "r²SCAN+U single point (42 atoms, 12 k-points, spin-polarised, cell with vacuum): 4 s on one H100 GPU.", "r²SCAN+U relaxation in a fixed cell, 5 runs (spin-polarised): from 33 s (28 atoms, 36 k-points, 5 steps) to 4.5 min (56 atoms, 6 k-points, cell with vacuum, 12 steps) on 16 vCPUs (AMD EPYC), summing to 12 min.", "r²SCAN+U single point, 8 runs (spin-polarised): from 13 s (28 atoms, 36 k-points) to 77 s (70 atoms, 12 k-points, cell with vacuum) on 16 vCPUs (AMD EPYC), summing to 5.6 min.", "r²SCAN+U single point with band energies, 3 runs (spin-polarised, cell with vacuum): from 2.5 min (70 atoms, 12 k-points, bands at 29 k-points) to 3.3 min (84 atoms, 9 k-points, bands at 20 k-points) on 16 vCPUs (AMD EPYC), summing to 8.5 min.", "r²SCAN+U single point with band energies, 2 runs (14 atoms, bands at 1 k-point, spin-polarised): 12 s (30 k-points) and 17 s (45 k-points) on 4 vCPUs (AMD EPYC).", "HSE06 single point with band energies (14 atoms, 30 k-points, bands at 4 k-points, spin-polarised): 32 s on 16 vCPUs (AMD EPYC).", "HSE06 single point, 3 runs (spin-polarised, cell with vacuum): from 35 min (42 atoms, 6 k-points) to 83 min (56 atoms, 4 k-points) on 16 vCPUs (AMD EPYC), summing to 2.9 h.", "Together these used 57 vCPU-hours and 20 s of an H100.", "These runs were for 3 cuts of its faces together."]}}